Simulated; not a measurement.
{"formula": "CeRu4P12", "space_group": "Im-3", "property": "lattice thermal conductivity", "of": {"temperature_K": 300}, "method": {"name": "the phonons' Boltzmann equation with three-phonon, four-phonon and isotope scattering but none by spins, and wave-like tunnelling between branches, on forces from r²SCAN", "program": "The DFT code, phono3py 4.13 and FourPhonon 1.3, with our own scripts for the force constants", "known_error": "In our test of r²SCAN near 300 K on 44 crystals that are bonded in three dimensions, it lay typically 13% above single crystals' measured values and 50% above polycrystals', and one in ten was off by a factor of 2. None of those was a metal or a magnet, or held hydrogen."}, "notes": ["The conductivity is a mean over directions, for the perfect lattice as it is at 0 K, whether or not that survives to this temperature.", "The forces are those of the antiferromagnetic state that was calculated, at 0 K. Heat that the spins carry is left out, and so is their scattering of phonons. That scattering would lower the lattice's part, above all where the spins are disordered. In our test at 300 K, MnF₂, MnO and MnTe, and NiO and Fe₂O₃ with a U, came out at 0.7 to 1.4 times their measured conductivities, but Cr₂O₃ at 3.4 times.", "The strongest bonds set the cubic forces' share, which says little of a loosely held atom.", "The carriers' medians are weighted by the heat that each mode carries, and that of the free path needn't be the product of the other two. These medians follow whichever modes still carry the heat, so more scattering can raise them.", "Branches are counted from the lowest at each wavevector.", "The phonons' mesh has 343 wavevectors, and a listed mode's share of the heat is that of all its equivalent wavevectors together. The modes nearest Γ also stand for the longer waves that the mesh misses, so their shares, and those of the lowest frequencies, depend on the mesh.", "Tunnelling between branches is in the conductivity, and is left out of the shares of the heat and of the medians.", "The grains' walls are taken to scatter every phonon.", "The crystal is taken as perfectly ordered, and any mixing of its elements on one kind of site, as in a solid solution, would usually lower the conductivity, and greatly if their masses differ widely.", "The heat capacity and the diffusivity too are the vibrations' alone.", "Wavevectors q are in the reciprocal axes of the conventional cell.", "The remaining notes are on the crystal's structure and ground state.", "r²SCAN leaves the 4f electron of trivalent Ce at the Fermi level, which can make an insulator a metal. A partly filled 4f shell has several states in r²SCAN, and a calculation can end in one that is up to 0.1 eV per atom above the lowest.", "In our tests on intermetallic compounds and pnictides of trivalent Ce, HSE06 narrowed the gap in over a third, and widened it in most others. So the gap in r²SCAN can be too wide as well as too narrow.", "r²SCAN can choose the wrong magnetic order, or give one to a crystal that really has none."], "caution": "Some of these results are doubtful; see the notes after them.", "values": {"conductivity_W_per_m_K": 15, "isotopically_pure_conductivity_W_per_m_K": 16, "conductivity_in_100_nm_grains_W_per_m_K": 8.2, "frequency_below_which_heat_is_carried_in_100_nm_grains_cm-1": {"50%": 130, "90%": 270}, "percent_of_heat_by_the_lowest_three_branches_in_100_nm_grains": 24, "lattice_thermal_diffusivity_mm2_per_s": 6.7, "isochoric_heat_capacity_MJ_per_m3_K": 2.26, "heat_carriers": {"median_free_path_nm": 59, "median_speed_km_per_s": 3.4, "median_lifetime_ps": 16, "percent_of_heat_capacity_that_carries_half_the_heat": 1.2}, "frequency_below_which_heat_is_carried_cm-1": {"50%": 107, "90%": 212}, "percent_of_heat_by_frequency_cm-1": {"0 to 50": 20, "50 to 100": 28, "100 to 150": 30, "150 to 200": 9, "200 to 250": 5, "250 to 300": 3, "over 300": 5}, "percent_of_heat_by_branch": {"1": 21, "2": 14, "3": 12, "4": 10, "5": 10, "6": 10, "7 to 51": 22}, "modes_that_carry_the_most_heat": [{"branch": 1, "at": "q = (1/7, 1/7, 0)", "equivalent_wavevectors": 12, "frequency_cm-1": 37, "speed_km_per_s": 4.2, "lifetime_ps": 120, "percent_of_heat": 13.6}, {"branch": 3, "at": "q = (1/7, 1/7, 0)", "equivalent_wavevectors": 12, "frequency_cm-1": 60, "speed_km_per_s": 6.0, "lifetime_ps": 46, "percent_of_heat": 10.9}, {"branch": 2, "at": "q = (1/7, 1/7, 0)", "equivalent_wavevectors": 12, "frequency_cm-1": 37, "speed_km_per_s": 4.3, "lifetime_ps": 55, "percent_of_heat": 6.6}, {"branch": 6, "at": "q = (2/7, 1/7, 1/7)", "equivalent_wavevectors": 24, "frequency_cm-1": 119, "speed_km_per_s": 5.7, "lifetime_ps": 10, "percent_of_heat": 3.2}, {"branch": 2, "at": "q = (2/7, 1/7, 1/7)", "equivalent_wavevectors": 24, "frequency_cm-1": 61, "speed_km_per_s": 3.4, "lifetime_ps": 28, "percent_of_heat": 3.2}, {"branch": 1, "at": "q = (2/7, 1/7, 1/7)", "equivalent_wavevectors": 24, "frequency_cm-1": 61, "speed_km_per_s": 3.3, "lifetime_ps": 28, "percent_of_heat": 3.0}, {"branch": 1, "at": "q = (2/7, 0, 0)", "equivalent_wavevectors": 6, "frequency_cm-1": 51, "speed_km_per_s": 3.8, "lifetime_ps": 62, "percent_of_heat": 2.4}, {"branch": 2, "at": "q = (2/7, 0, 0)", "equivalent_wavevectors": 6, "frequency_cm-1": 51, "speed_km_per_s": 3.7, "lifetime_ps": 55, "percent_of_heat": 2.1}], "heat_capacity_weighted_anharmonic_linewidth_percent_of_frequency": 0.31, "cubic_forces_at_classical_thermal_displacements_percent_of_harmonic": 13, "four_phonon_percent_of_heat_carrying_phonons_scattering": 4, "tunnelling_percent_of_conductivity": 2}, "structure": {"cell": {"a": 8.065}, "sites": [["Ce", "2a", 0, 0, 0], ["Ru", "8c", 0.25, 0.25, 0.25], ["P", "24g", 0, 0.1436, 0.3567]], "relaxed_in": "r²SCAN", "starting_structure": "a calculated one from the Materials Project"}, "ground_state": {"method": "r²SCAN", "program": "dft", "energy_above_hull_meV_per_atom": 0, "magnetic_order": "antiferromagnetic", "kind_of_order_is_decided_in_this_method": false}, "notes_on_the_results": {"notes": ["The force constants were fitted to the forces in 26 randomly displaced supercells, without the long-range forces of Born charges, which couldn't be calculated.", "The conductivity would be 4% higher without four-phonon scattering, and unchanged in the relaxation-time approximation.", "Our own correction for the longest sound waves, which phono3py's mesh samples poorly, gives 15% of the conductivity.", "By the fitted force constants, the lowest optical mode at Γ is 87 cm⁻¹, with 82% of its kinetic energy on Ce; and the lowest mode of the waves that double the cell, at N, is 76 cm⁻¹, moving the atoms mostly across the wavevector, with 94% of its kinetic energy on Ce. A mode can be low because its atoms are heavy, so these shares needn't show which atom is held most loosely.", "A separate calculation of its harmonic spectrum, by frozen waves, found no imaginary mode at its own wavevectors.", "The remaining notes are on the crystal's structure and ground state.", "The magnetic order is undecided, since the states that were compared may fill their orbitals differently."]}, "run_times": {"this_property": ["Drawing of randomly displaced supercells: 1 s on 4 vCPUs (AMD EPYC).", "r²SCAN single point, 30 runs (spin-polarised): from 2.1 min (102 atoms, 18 k-points) to 7.5 min (170 atoms, 18 k-points) on 16 vCPUs (AMD EPYC), summing to 2.2 h.", "PBEsol+U single point, 2 runs (34 atoms, 3×3×3 k-mesh, spin-polarised): 12 to 16 s each on 4 vCPUs (AMD EPYC).", "PBEsol+U single point, 2 runs (34 atoms, spin-polarised): 17 s (128 k-points) and 18 s (5×5×5 k-mesh) on 16 vCPUs (AMD EPYC).", "PBEsol+U search for the lowest filling of the orbitals (34 atoms, 2×2×2 k-mesh, spin-polarised, light settings): 32 s on 4 vCPUs (AMD EPYC).", "PBEsol+U relaxation (34 atoms, 54 k-points, spin-polarised, 5 steps): 48 s on 16 vCPUs (AMD EPYC).", "PBEsol+U single point with band energies, 3 runs (34 atoms, 5×5×5 k-mesh, spin-polarised): from 17 s (bands at 7 k-points) to 36 s (bands at 41 k-points) on 16 vCPUs (AMD EPYC), summing to 83 s.", "phono3py and FourPhonon, phonon Boltzmann transport with three-phonon scattering and randomly sampled four-phonon processes, after a fit of force constants to given forces (17 atoms, 343 three-phonon q-points): 80 s on 16 vCPUs (AMD EPYC).", "Together these used 36 vCPU-hours."]}}